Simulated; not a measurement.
{"formula": "CaMgGe", "space_group": "Pnma", "property": "orbital make-up of the electronic states", "method": {"name": "r²SCAN, with Löwdin's projections of the states", "program": "our DFT code", "known_error": "In our tests on 61 crystals, our DFT code and VASP agreed within 0.05 eV on a centre and 1 point on a share nine times in ten, but another choice of orbitals often changes a share by 10 to 60% of itself, and typically moves a centre by 0.1 eV, or by 0.3 for an early metal's d and 0.7 for a metal's p."}, "notes": ["Our DFT code projects the states on free atoms' orbitals, made orthogonal by Löwdin's method, and our own script averages over energy, so counts and shares are approximate.", "A shell's centre is the mean energy of the middle 80% of its filled states, over all its element's atoms, and its marks are the means around their 10% and 90% points. Its count includes its share of the bonds, so a formally empty shell has one too.", "Energies are from the valence-band top, and states are counted down to −17 eV. A shell may have gaps between its marks, so its centre is a mean and needn't be a level. Weight in a distant band can pull a mark far out, and the centre too.", "The shares of the highest filled and the lowest empty state are means over any states that are degenerate with them. Those within 0.3 eV can differ, since a flatter band nearby can outweigh that state.", "The rest of the states lies in shells that aren't named, such as most elements' outer s, or in no orbital, as between the atoms. Most metals' empty p shells aren't projected on, so their neighbours' counts and shares take in part of that weight.", "The empty d shell of Ca is projected on for the shares, and not for the counts.", "The d shell of Ca is wide enough to take in part of the neighbours' states, so its weight in the filled states can be too high."], "caution": "The crystal's structure or ground state is in some doubt; see the notes after the results.", "values": {"filled_shells": {"Ge 4s": {"electrons_per_atom": 1.7, "centre_eV": -8.44, "lower_mark_eV": -9.1, "upper_mark_eV": -5.7}, "Ge 4p": {"electrons_per_atom": 4.5, "centre_eV": -2.1, "lower_mark_eV": -3.9, "upper_mark_eV": -0.9}}, "shares_within_0.3_eV_of_the_valence_band_top_percent": {"Ge 4p": 79, "Ca 3d": 17, "the rest": 4}, "shares_within_0.3_eV_of_the_conduction_band_bottom_percent": {"Ca 3d": 53, "Ge 4p": 6, "Ge 4s": 2, "the rest": 39}, "shares_of_the_highest_filled_state_percent": {"Ge 4p": 82, "Ca 3d": 14, "Ge 4s": 1, "the rest": 3}, "shares_of_the_lowest_empty_state_percent": {"Ca 3d": 52, "Ge 4p": 7, "Ge 4s": 2, "the rest": 39}}, "structure": {"cell": {"a": 7.5, "b": 4.439, "c": 8.332}, "sites": [["Ca", "4c", 0.0198, 0.25, 0.1804], ["Mg", "4c", 0.1425, 0.25, 0.5632], ["Ge", "4c", 0.2691, 0.25, 0.8854]], "relaxed_in": "r²SCAN", "starting_structure": "a calculated one from the Materials Project"}, "ground_state": {"method": "r²SCAN", "program": "our DFT code", "energy_above_hull_meV_per_atom": 0, "magnetic_order": "none"}, "notes_on_the_results": {"notes": ["The remaining notes are on the crystal's structure and ground state.", "Learned potentials relaxed some other structures of this formula and put them higher, and DFT didn't calculate them, so one may still be lower.", "In r²SCAN, a gap as narrow as this crystal's is often half the real one, or less."]}, "run_times": {"this_property": ["Our DFT code, r²SCAN single point with density of states, 2 runs (12 atoms, 112 k-points, 728-point k-mesh for the density of states): 17 to 27 s each on 16 vCPUs (AMD EPYC).", "Of these, the runs added for the analysis of the shells used 7.2 vCPU-minutes.", "Of these, the runs added for the analysis of the band edges used 4.5 vCPU-minutes."]}}